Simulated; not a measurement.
{"formula": "Mg2Ir5GaSi2", "space_group": "P4/mbm", "property": "relaxed structure and formation energy", "method": {"name": "r²SCAN", "program": "our DFT code", "known_error": "On alloys and other crystals with few anions or none in our tests, it missed measured formation enthalpies by 0.05 eV per atom and volumes by 1.5% on average. Its competing phases and elements may have used any of our builds. Put on one zero, their energies agreed within 0.13 meV per atom in nine of ten, but about one magnetic run in fifty ended in another state."}, "notes": ["A learned potential took the relaxation's first steps, and DFT finished it. No distortion of lower symmetry was looked for, except any that an order of spins or orbitals brings, so the crystal may be unstable against one.", "The values with spin–orbit coupling rest on a further run, with no atom moved. All the others leave it out. In our tests on six compounds, our DFT code and VASP differed by 0.01 eV per atom on average in the coupling's effect on the formation energy.", "The hull is built from a list of measured and predicted phases of these elements, in the same method. Most of those were relaxed by a learned potential and then loosely by DFT, which in a few left the potential's cell as it was.", "In our tests the cohesive energies of 22 transition metals missed by 0.4 eV per atom on average, and a compound carries its elements' errors in proportion.", "The states at the Fermi level are averaged over about 0.1 eV.", "A label such as Ir1 counts that element's sites, in the structure's order.", "Our list of phases has no other structure of this formula, so none was compared."], "structure": {"cell": {"a": 9.436, "c": 3.314}, "sites": [["Mg", "4g", 0.1711, 0.6711, 0], ["Ir", "2c", 0, 0.5, 0.5], ["Ir", "8j", 0.0727, 0.2038, 0.5], ["Ga", "2a", 0, 0, 0], ["Si", "4g", 0.3701, 0.8701, 0]], "relaxed_in": "r²SCAN", "before_relaxation": {"source": "a calculated one from the Alexandria database", "space_group": "P4/mbm", "cell": {"a": 9.502, "c": 3.357}, "sites": [["Mg", "4g", 0.1712, 0.6712, 0], ["Ir", "2c", 0, 0.5, 0.5], ["Ir", "8j", 0.0727, 0.2038, 0.5], ["Ga", "2a", 0, 0, 0], ["Si", "4g", 0.3702, 0.8702, 0]]}}, "values": {"formation_energy_eV_per_atom": -0.596, "energy_above_hull_meV_per_atom": 38, "cohesive_energy_eV_per_atom": 5.72, "band_gap_eV": 0.0, "states_at_fermi_level_per_eV_per_atom": 0.3, "unenhanced_sommerfeld_coefficient_mJ_per_K2_per_mol_of_atoms": 0.7, "density_g_per_cm3": 12.78, "volume_Å3_per_atom": 14.75, "magnetic_order": "none", "formation_energy_with_spin_orbit_eV_per_atom": -0.567, "band_gap_with_spin_orbit_eV": 0.0, "states_at_fermi_level_with_spin_orbit_per_eV_per_atom": 0.31, "dimensions_of_bonding": 3, "is_polar": false, "nearest_neighbours_Å": {"Ir–Si": 2.35, "Ir–Ga": 2.63, "Mg–Si": 2.66}, "neighbours": {"Mg": "3 Si (1 at 2.66 and 2 at 2.87 Å), 10 Ir (2 at 2.82, 4 at 2.95 and 4 at 3.07 Å) and 2 Mg at 3.31 Å", "Ir1": "4 Si at 2.40 Å, 4 Mg at 2.82 Å and 4 Ir at 2.88 Å", "Ir2": "2 Si at 2.35 Å (90° apart), 2 Ga at 2.63 Å, 4 Ir (1 at 2.88, 2 at 2.89 and 1 at 2.98 Å) and 4 Mg (2 at 2.95 and 2 at 3.07 Å)", "Ga": "8 Ir at 2.63 Å [cube]", "Si": "6 Ir (4 at 2.35 and 2 at 2.40 Å) and 3 Mg (1 at 2.66 and 2 at 2.87 Å)"}, "shortest_distances_of_other_pairs_Å": {"Ga–Ga": 3.31, "Si–Si": 3.31, "Mg–Ga": 3.5, "Ga–Si": 3.7}, "lowest_mixture_of_other_formulas": [{"formula": "Mg4Ir13Si9", "space_group": "Pmmn", "share_of_atoms": 0.433, "formation_energy_eV_per_atom": -0.713, "structure_is_by_analogy": true}, {"formula": "Mg2Ir3Si", "space_group": "Cmmm", "share_of_atoms": 0.3, "formation_energy_eV_per_atom": -0.611, "structure_is_by_analogy": true}, {"formula": "MgIr4Ga3", "space_group": "R-3m", "share_of_atoms": 0.267, "formation_energy_eV_per_atom": -0.534, "structure_is_by_analogy": true}], "energy_above_that_mixture_meV_per_atom": 38}, "notes_on_the_results": {"notes": ["The formation energy is relative to hcp Mg, fcc Ir, α-Ga and diamond Si.", "No lower state came from starting with parallel spins.", "Its electrons could fill whole bands, but these overlap the next by at least 1.27 eV."]}, "run_times": {"relaxation_and_ground_state": ["The learned potential PET-MAD, first guess at the structure, which DFT may not use (20 atoms): 10 s on 4 vCPUs (AMD EPYC).", "Our DFT code, r²SCAN single point, 4 runs (20 atoms): from 13 s (108 k-points, light settings) to 31 s (32 k-points, spin-polarised) on 4 vCPUs, summing to 83 s.", "Our DFT code, r²SCAN single point (20 atoms, 288 k-points): 9 s on 16 vCPUs (AMD EPYC).", "Our DFT code, r²SCAN relaxation, 2 runs (20 atoms, 5 steps): 14 s (126 k-points) and 29 s (288 k-points) on 16 vCPUs (Intel Xeon).", "Our DFT code, r²SCAN single point with band energies (20 atoms, 144 k-points, bands at 108 k-points): 27 s on 16 vCPUs (Intel Xeon).", "Our DFT code, r²SCAN single point with density of states (20 atoms, 81 k-points, 648-point k-mesh for the density of states): 15 s on 16 vCPUs (Intel Xeon).", "Our DFT code, r²SCAN+SOC single point with density of states (20 atoms, 81 k-points, 648-point k-mesh for the density of states): 1.7 min on 16 vCPUs (Intel Xeon).", "Together these used 59 vCPU-minutes."]}}